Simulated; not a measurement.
{"material": "amorphous SiO₂/largely crystalline HfO₂ with an oxide layer of Mg, at 3.6×10¹⁴ cations/cm²", "family": "thinner and thicker dipole layers between amorphous silica and largely crystalline hafnia", "design": {"dopant": "Mg", "codopant": null, "share": 50, "cations": 4}, "added_cations_1e14_per_cm2": {"Mg": 3.63}, "method": "Learned potentials made this structure. NEP89 quenched the two films, and PET-MAD relaxed them, and then, with every mass set to 25 u, melted the middle of the stack at 5000 K, held it at 3200 K for 4.5 ps, cooled it to 1400 K in 9 ps and then to 100 K, and relaxed it. r²SCAN at 500 eV (PAW, Γ point, dipole correction) then relaxed it for up to 12 steps, towards 0.12 eV/Å. Atoms tagged 0 stayed where the potentials put them, and those tagged 2 moved as one body. The undoped stacks' and crystalline oxides' values were calculated beforehand in the DFT code, with the same PAW files. A threshold shift is the vacuum step of a blank, which is the same stack with a layer of HfO₂, less this stack's. The blank's layer has as many cations as this one. What HSE06 adds to the blank is taken from a blank with eight. No cell was tested for whether bonds still join the silica to the hafnia.", "check_against_measurements": "At this dose the method failed its check. With La, Al and Y, mean shifts from the blank were 0.165 V off, where predicting no shift gives 0.166, though the three came out in the measured order. From the stack with no layer, which wasn't the check's zero, they were 0.05 V off. The measured values were interpolated or scaled from other doses, and the other elements and quantities are unchecked at this one. Measured with Mg alone, in other stacks: −0.2 V (Ritzenthaler et al., ICICDT 2015) and −0.5 V (Sato et al., VLSI Symposium 2008), both at unknown doses.", "limits": "There is no silicon channel, gate metal or fixed charge, and the layer was put at the interface by hand. The potentials have no explicit long-range electrostatics. PET-MAD's energies favour large dipoles more than r²SCAN's do, so it probably exaggerates differences between layers. The slab's free faces can set its gap. The melt's height is fixed by an assumed volume for each oxide, which the added thickness mostly repeats.", "note": "This is one small glass. Its step scatters from glass to glass by 0.6 to 1.2 V, depending on the layer, so only the mean of many is a prediction. A state's shares are as the DFT code divides it among the atoms, and another division would give other shares.", "zero_of_the_shifts": "The blank only adds HfO₂ to HfO₂, which should shift nothing, yet its vacuum step lies 0.21 ± 0.05 V from that of the stack with no layer, for an unknown cause. So the zero of these shifts is unsure by about that much, and those from the blank were mostly more negative than the measured ones.", "threshold_shift_of_all_cells_V": {"mean": -0.235, "standard_error": 0.078, "cells": 127, "mean_from_the_stack_with_no_layer": -0.021}, "r2SCAN": {"vacuum_step_hafnia_less_silica_eV": -1.055, "slab_gap_eV": 4.131, "highest_filled_state_shares": {"O": 0.95, "Si": 0.0, "Hf": 0.05, "Mg": 0.0}, "lowest_empty_state_shares": {"O": 0.49, "Si": 0.01, "Hf": 0.47, "Mg": 0.03}, "threshold_shift_V": -0.288, "largest_force_left_eV_per_angstrom": 0.073, "dopants": {"Mg": {"effective_coordination_number": 3.87, "oxygen_bond_angstrom": 1.999, "share_of_its_oxygens_on_Si": 0.53, "share_of_its_oxygens_on_Hf": 0.76}}, "Si_O_Si_bridges": 43, "oxygens_on_one_Si": 10, "O_O_bonds": 0}, "structure_from_the_learned_potentials": {"cell_angstrom": [10.5, 10.5, 27.0], "elements": "O O O O O Si Si O Si Si Si O Si Si O O O Si O Si Si O O Si Si Si O O O O O Si O O O O O O O O Si O O O Si O O O O O O O O Si O O O Si Si O Si Si Si O Si O Si O O O O O Hf O O O Hf O Hf O O O O O O O Hf O O O Hf Hf O O O O Hf O O O O O O Hf Hf O Hf O Hf O O Hf O O Hf Hf O O Hf O Hf O Hf O Hf O Hf O O Hf O Hf O O Hf O O O O O O O Hf Hf Mg Mg O O O Mg O Mg", "tags": "10101100000011110010110100110001001100111010000101011100101101001011011021122222121211221221222121211111111222211122211221121112221212122121121111111111", "positions_angstrom": [[0.347, 5.148, 12.002], [6.463, 9.793, 5.274], [9.397, 3.42, 12.933], [7.145, 3.904, 5.655], [2.906, 4.186, 12.905], [9.398, 0.693, 9.057], [5.062, 9.721, 6.112], [4.737, 3.018, 6.198], [2.286, 0.317, 6.192], [1.471, 7.931, 7.461], [6.609, 5.971, 8.547], [3.157, 4.156, 7.928], [7.195, 10.13, 13.705], [9.292, 4.657, 11.873], [1.417, 8.267, 9.025], [8.045, 5.591, 12.339], [5.326, 6.929, 8.173], [5.747, 4.28, 6.39], [8.431, 9.555, 14.544], [3.699, 2.698, 7.388], [0.658, 8.853, 10.307], [5.033, 2.19, 11.233], [3.79, 0.089, 5.556], [1.319, 6.36, 11.443], [8.681, 3.822, 6.223], [6.807, 9.943, 8.541], [10.014, 9.918, 9.87], [4.464, 9.271, 11.515], [4.597, 8.189, 6.002], [6.177, 4.528, 7.941], [0.676, 4.201, 8.567], [3.926, 2.071, 10.123], [8.748, 3.639, 7.843], [8.982, 10.395, 5.335], [7.144, 1.301, 13.627], [6.634, 5.846, 10.159], [1.889, 9.407, 6.903], [8.011, 6.479, 7.827], [9.895, 2.078, 9.731], [7.754, 0.648, 9.1], [2.175, 4.355, 9.236], [4.516, 2.015, 8.607], [7.15, 9.788, 12.098], [9.978, 0.842, 7.551], [9.97, 1.032, 5.935], [5.452, 10.163, 7.651], [8.366, 7.775, 5.512], [2.682, 3.161, 10.199], [2.732, 6.909, 7.208], [1.704, 9.466, 11.383], [0.962, 0.732, 5.328], [3.244, 0.537, 12.916], [3.142, 0.642, 10.219], [3.124, 10.211, 11.507], [9.45, 2.54, 5.576], [2.49, 1.681, 7.065], [6.076, 7.441, 12.155], [7.912, 9.303, 5.853], [6.03, 8.902, 11.345], [6.443, 8.95, 9.787], [9.066, 6.73, 6.567], [6.552, 5.909, 11.761], [4.341, 6.862, 6.863], [4.889, 5.607, 5.958], [4.296, 4.434, 13.565], [9.337, 5.275, 5.885], [9.762, 3.569, 9.089], [4.189, 5.518, 14.858], [0.046, 7.358, 6.897], [2.133, 5.721, 10.161], [9.078, 4.393, 10.304], [7.828, 9.237, 7.487], [9.484, 9.475, 20.186], [0.92, 9.496, 14.279], [4.238, 3.349, 17.331], [0.097, 0.725, 19.906], [6.816, 7.724, 21.277], [5.664, 2.475, 21.716], [4.225, 2.473, 20.197], [2.856, 9.466, 21.659], [5.74, 9.568, 14.174], [0.412, 5.975, 21.722], [9.611, 3.918, 15.905], [5.665, 5.978, 21.716], [5.643, 7.734, 16.059], [1.224, 2.246, 14.659], [6.817, 4.225, 21.282], [2.855, 5.969, 21.67], [9.185, 1.279, 15.798], [0.098, 4.223, 19.91], [9.482, 2.475, 20.189], [0.255, 5.691, 16.452], [2.819, 0.723, 19.711], [5.345, 4.223, 19.9], [2.856, 2.465, 21.675], [4.31, 6.302, 18.043], [9.483, 5.975, 20.185], [9.522, 5.645, 18.014], [0.413, 2.472, 21.726], [3.328, 8.697, 15.06], [9.485, 2.422, 18.08], [9.379, 9.8, 17.771], [1.585, 4.09, 16.886], [5.482, 2.449, 16.142], [9.985, 9.648, 15.841], [6.492, 0.714, 16.111], [5.109, 9.716, 16.268], [5.346, 7.721, 19.891], [4.228, 5.971, 20.196], [2.822, 7.711, 19.71], [8.104, 2.478, 21.654], [6.231, 7.428, 17.907], [3.975, 0.912, 15.75], [4.851, 3.036, 14.24], [1.565, 7.72, 21.296], [1.563, 4.22, 21.302], [8.072, 4.225, 19.697], [1.116, 0.431, 16.496], [3.445, 5.035, 16.736], [8.072, 0.729, 19.697], [6.813, 0.725, 21.28], [6.942, 5.701, 17.488], [2.281, 0.481, 14.742], [8.104, 9.475, 21.647], [0.448, 2.357, 16.617], [5.473, 5.034, 12.571], [7.854, 0.656, 17.655], [2.82, 4.212, 19.718], [0.414, 9.472, 21.723], [4.229, 9.471, 20.188], [6.727, 9.422, 17.749], [1.565, 0.721, 21.298], [7.108, 3.616, 15.535], [0.1, 7.725, 19.901], [8.077, 4.124, 17.533], [5.665, 9.475, 21.709], [8.104, 5.979, 21.649], [10.44, 7.709, 15.891], [8.075, 7.723, 19.694], [2.107, 6.661, 16.579], [6.832, 2.508, 17.823], [5.343, 0.725, 19.895], [8.433, 2.632, 14.508], [1.667, 7.582, 14.534], [1.134, 3.972, 13.548], [5.101, 1.538, 12.98], [0.167, 7.47, 11.018], [0.813, 5.671, 14.53], [4.151, 9.293, 17.995], [4.951, 7.637, 14.227], [2.188, 7.028, 12.641], [2.967, 7.839, 17.798]]}, "structure_after_r2SCAN": {"cell_angstrom": [10.5, 10.5, 27.0], "elements": "O O O O O Si Si O Si Si Si O Si Si O O O Si O Si Si O O Si Si Si O O O O O Si O O O O O O O O Si O O O Si O O O O O O O O Si O O O Si Si O Si Si Si O Si O Si O O O O O Hf O O O Hf O Hf O O O O O O O Hf O O O Hf Hf O O O O Hf O O O O O O Hf Hf O Hf O Hf O O Hf O O Hf Hf O O Hf O Hf O Hf O Hf O Hf O O Hf O Hf O O Hf O O O O O O O Hf Hf Mg Mg O O O Mg O Mg", "tags": "10101100000011110010110100110001001100111010000101011100101101001011011021122222121211221221222121211111111222211122211221121112221212122121121111111111", "positions_angstrom": [[0.352, 5.128, 11.951], [6.463, 9.793, 5.274], [9.365, 3.415, 12.887], [7.145, 3.904, 5.655], [2.923, 4.181, 12.829], [9.39, 0.697, 9.055], [5.062, 9.721, 6.112], [4.737, 3.018, 6.198], [2.286, 0.317, 6.192], [1.471, 7.931, 7.461], [6.609, 5.971, 8.547], [3.157, 4.156, 7.928], [7.153, 10.14, 13.658], [9.289, 4.662, 11.845], [1.414, 8.267, 9.022], [8.069, 5.63, 12.32], [5.326, 6.929, 8.173], [5.747, 4.28, 6.39], [8.393, 9.531, 14.461], [3.699, 2.698, 7.388], [0.635, 8.844, 10.294], [5.014, 2.192, 11.223], [3.79, 0.089, 5.556], [1.315, 6.35, 11.405], [8.681, 3.822, 6.223], [6.807, 9.943, 8.541], [9.991, 9.908, 9.856], [4.426, 9.23, 11.477], [4.597, 8.189, 6.002], [6.177, 4.528, 7.941], [0.676, 4.201, 8.567], [3.908, 2.06, 10.114], [8.748, 3.639, 7.843], [8.982, 10.395, 5.335], [7.098, 1.305, 13.604], [6.634, 5.845, 10.154], [1.889, 9.407, 6.903], [8.011, 6.479, 7.827], [9.894, 2.08, 9.731], [7.747, 0.655, 9.095], [2.174, 4.344, 9.228], [4.516, 2.015, 8.607], [7.105, 9.812, 12.05], [9.978, 0.842, 7.551], [9.97, 1.032, 5.935], [5.452, 10.163, 7.651], [8.366, 7.775, 5.512], [2.653, 3.134, 10.179], [2.732, 6.909, 7.208], [1.673, 9.467, 11.368], [0.962, 0.732, 5.328], [3.229, 0.52, 12.884], [3.139, 0.624, 10.192], [3.103, 10.193, 11.479], [9.45, 2.54, 5.576], [2.49, 1.681, 7.065], [6.077, 7.445, 12.133], [7.912, 9.303, 5.853], [6.0, 8.896, 11.314], [6.433, 8.935, 9.764], [9.066, 6.73, 6.567], [6.565, 5.919, 11.754], [4.341, 6.862, 6.863], [4.889, 5.607, 5.958], [4.293, 4.427, 13.534], [9.337, 5.275, 5.885], [9.762, 3.569, 9.084], [4.139, 5.511, 14.815], [0.046, 7.358, 6.897], [2.145, 5.72, 10.132], [9.061, 4.403, 10.281], [7.828, 9.237, 7.487], [9.46, 9.417, 20.141], [0.906, 9.476, 14.227], [4.205, 3.332, 17.262], [0.072, 0.667, 19.862], [6.791, 7.666, 21.232], [5.64, 2.417, 21.671], [4.2, 2.415, 20.152], [2.832, 9.408, 21.614], [5.701, 9.566, 14.124], [0.388, 5.917, 21.677], [9.574, 3.888, 15.847], [5.64, 5.92, 21.671], [5.652, 7.704, 15.995], [1.235, 2.226, 14.607], [6.792, 4.167, 21.237], [2.83, 5.912, 21.625], [9.18, 1.257, 15.704], [0.073, 4.165, 19.865], [9.457, 2.417, 20.144], [0.208, 5.662, 16.382], [2.795, 0.665, 19.666], [5.32, 4.165, 19.856], [2.831, 2.407, 21.63], [4.278, 6.248, 17.992], [9.458, 5.917, 20.14], [9.514, 5.589, 17.972], [0.388, 2.414, 21.681], [3.304, 8.653, 15.018], [9.457, 2.369, 18.021], [9.358, 9.766, 17.676], [1.54, 4.064, 16.84], [5.46, 2.412, 16.108], [9.952, 9.62, 15.752], [6.484, 0.677, 16.07], [5.108, 9.68, 16.229], [5.322, 7.663, 19.846], [4.203, 5.913, 20.151], [2.798, 7.653, 19.666], [8.079, 2.421, 21.609], [6.184, 7.399, 17.864], [3.96, 0.869, 15.72], [4.829, 3.03, 14.216], [1.54, 7.662, 21.251], [1.538, 4.162, 21.257], [8.048, 4.167, 19.652], [1.089, 0.402, 16.44], [3.394, 5.007, 16.691], [8.048, 0.671, 19.652], [6.789, 0.668, 21.235], [6.937, 5.684, 17.47], [2.261, 0.452, 14.71], [8.079, 9.418, 21.602], [0.419, 2.329, 16.56], [5.502, 5.034, 12.576], [7.837, 0.621, 17.613], [2.795, 4.155, 19.673], [0.389, 9.415, 21.678], [4.205, 9.413, 20.143], [6.707, 9.385, 17.714], [1.54, 0.663, 21.253], [7.074, 3.591, 15.505], [0.076, 7.668, 19.857], [8.046, 4.096, 17.497], [5.64, 9.417, 21.665], [8.08, 5.921, 21.604], [10.399, 7.672, 15.8], [8.05, 7.665, 19.65], [2.053, 6.636, 16.547], [6.8, 2.469, 17.779], [5.318, 0.667, 19.85], [8.408, 2.636, 14.47], [1.642, 7.556, 14.492], [1.162, 3.939, 13.488], [5.07, 1.53, 12.96], [0.148, 7.451, 10.987], [0.811, 5.625, 14.474], [4.151, 9.208, 17.943], [4.926, 7.613, 14.186], [2.175, 7.022, 12.597], [2.879, 7.83, 17.767]]}, "run_times": ["melt and quench of 2 cells with the learned potential PET-MAD, 64 runs (152 atoms): 2,771 to 5,399 s each on 4 vCPUs (AMD EPYC, Intel Xeon).", "r²SCAN relaxation, 128 runs (152 atoms): 72 to 537 s each on 16 vCPUs (AMD EPYC, Intel Xeon).", "HSE06 single point, 4 runs (152 atoms): 340 to 747 s each on 16 vCPUs (AMD EPYC, Intel Xeon)."]}